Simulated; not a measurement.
{"formula": "Mn2Ni5Al", "space_group": "Fmmm", "property": "plasma frequency and Fermi velocity", "method": {"name": "r²SCAN", "program": "The DFT code and BoltzTraP2 26.3.1", "known_error": "In our tests on 28 metals, its plasma frequencies missed the measured ones by 13% in the median and were mostly too high, most of all in the magnets Fe and FeSn, at 1.7 and 2.6 times the measured."}, "notes": ["BoltzTraP2 interpolated the bands from 1304 irreducible k-points. The sums over the Fermi surface are at 300 K, without spin–orbit coupling. The plasma frequency is Drude's, unscreened. All electrons are taken to have one mean free path λ, which isn't calculated. Correlations that make electrons heavier are left out.", "These are the figures of the magnetic order that is given, and can change much with that order.", "The remaining notes are on the crystal's structure and ground state.", "r²SCAN can give a metal moments that are too large, or that the real one lacks, and can choose the wrong order."], "caution": "The crystal's structure or ground state is in some doubt; see the notes after the results.", "structure": {"cell": {"a": 5.151, "b": 6.819, "c": 10.448}, "sites": [["Mn", "8i", 0, 0, 0.243], ["Ni", "4a", 0, 0, 0], ["Ni", "16j", 0.25, 0.25, 0.1229], ["Al", "4b", 0, 0, 0.5]], "relaxed_in": "r²SCAN", "starting_structure": "a calculated one from the Alexandria database"}, "values": {"plasma_frequency_eV": 2.55, "rms_fermi_velocity_1e5_m_per_s": 1.88, "resistivity_times_mean_free_path_1e-16_ohm_m2": 18.1, "lowest_plasma_frequency_eV": 2.12, "highest_plasma_frequency_eV": 2.85, "resistivity_times_mean_free_path_along_best_axis_1e-16_ohm_m2": 15.1, "resistivity_times_mean_free_path_along_worst_axis_1e-16_ohm_m2": 21.8}, "ground_state": {"method": "r²SCAN", "program": "dft", "energy_above_hull_meV_per_atom": 50, "magnetic_order": "antiferromagnetic"}, "notes_on_the_results": {"notes": ["The plasma frequency is 2.85 eV along b, 2.63 along c and 2.12 along a, with a root mean square of 2.55. On their own k-mesh, these sums have 0.81 states per eV and atom at the Fermi level.", "The resistivity times λ is 15.1 × 10⁻¹⁶ Ω m² along b, 18.4 along c and 21.8 along a, with a harmonic mean of 18.1.", "The remaining notes are on the crystal's structure and ground state.", "The crystal's relaxation began in space group I4/mmm with 8 atoms in the primitive cell, and didn't keep that symmetry.", "Against the structure on which the magnetic orders were first compared, the lowest one's relaxation strains the crystal by up to 16.0%."]}, "run_times": {"this_property": ["r²SCAN single point with band energies, 11 runs (16 atoms, 480 k-points, spin-polarised): from 37 s (bands at 218 k-points) to 97 s (bands at 326 k-points) on 16 vCPUs, summing to 12 min.", "BoltzTraP2, band interpolation and Boltzmann transport, 4 runs (16 atoms, 18 bands): from 7 s (80 irreducible k-points) to 16 s (1,304 irreducible k-points) on 4 vCPUs (AMD EPYC), summing to 38 s.", "Together these used 3.2 vCPU-hours."]}}